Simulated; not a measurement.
{"formula": "TlPbNpBr6", "space_group": "P-31c", "property": "orbital make-up of the electronic states", "method": {"name": "r²SCAN+U (U = 1 eV on Np), with Löwdin's projections of the states", "program": "dft", "known_error": "We haven't tested it with a U on an f shell, and without a U another choice of orbitals often changes a share by 10 to 60% of itself, and typically moves a centre by 0.1 eV, or by 0.3 for an early metal's d and 0.7 for a metal's p."}, "notes": ["The DFT code projects the states on free atoms' orbitals, made orthogonal by Löwdin's method, and our own script averages over energy, so counts and shares are approximate.", "A shell's centre is the mean energy of the middle 80% of its filled states, over all its element's atoms, and its marks are the means around their 10% and 90% points. Its count includes its share of the bonds, so a formally empty shell has one too.", "Energies are from the valence-band top, and states are counted down to −12 eV, or −17 for Tl 6s, Tl 6p, Pb 6s, Pb 6p, Np 6d and Br 4p. A shell may have gaps between its marks, so its centre is a mean and needn't be a level. Weight in a distant band can pull a mark far out, and the centre too.", "The U lowers the filled states of the shell that it acts on and raises the empty ones, so these figures depend on its size.", "In reality the 5f states of Np are much changed by spin–orbit coupling and by correlation, which are left out, so their figures are only a rough guide.", "The shares of the highest filled and the lowest empty state are means over any states that are degenerate with them. Those within 0.3 eV can differ, since a flatter band nearby can outweigh that state.", "The rest of the states lies in shells that aren't named, such as most elements' outer s, or in no orbital, as between the atoms. Most metals' empty p shells aren't projected on, so their neighbours' counts and shares take in part of that weight.", "The d shell of Np is wide enough to take in part of the neighbours' states, so its weight in the filled states can be too high.", "These states are calculated without spin–orbit coupling, which would split Br 4p, Pb 6p and Tl 6p.", "The remaining notes are on the crystal's structure and ground state.", "The ground state's moments on neptunium are the spins alone, without the orbital moments that spin–orbit coupling brings. The real moments on neptunium, and their order, may be quite different, or they may vanish.", "With spin–orbit coupling a gap in r²SCAN+U is usually too narrow, so it needn't be nearer the real one than the gap without.", "r²SCAN+U can choose the wrong magnetic order, or give one to a crystal that really has none."], "caution": "The crystal's structure or ground state is in some doubt; see the notes after the results.", "values": {"filled_shells": {"Tl 6s": {"electrons_per_atom": 2.0, "centre_eV": -4.18, "lower_mark_eV": -5.0, "upper_mark_eV": -1.3}, "Tl 6p": {"electrons_per_atom": 0.7, "centre_eV": null, "lower_mark_eV": null, "upper_mark_eV": -2.0}, "Pb 6s": {"electrons_per_atom": 2.0, "centre_eV": -7.11, "lower_mark_eV": -8.1, "upper_mark_eV": -1.3}, "Pb 6p": {"electrons_per_atom": 1.3, "centre_eV": null, "lower_mark_eV": null, "upper_mark_eV": -2.5}, "Np 6d": {"electrons_per_atom": 1.7, "centre_eV": null, "lower_mark_eV": null, "upper_mark_eV": -1.9}, "Np 5f": {"electrons_per_atom": 4.2, "centre_eV": -0.36, "lower_mark_eV": -1.9, "upper_mark_eV": -0.1}, "Br 4p": {"electrons_per_atom": 5.4, "centre_eV": -2.37, "lower_mark_eV": -3.5, "upper_mark_eV": -1.5}}, "shares_within_0.3_eV_of_the_valence_band_top_percent": {"Np 5f": 81, "Br 4p": 16, "Pb 6s": 1, "the rest": 1}, "shares_within_0.3_eV_of_the_conduction_band_bottom_percent": {"Np 5f": 94, "Br 4p": 2, "Pb 6p": 2, "Tl 6p": 1, "the rest": 1}, "shares_of_the_highest_filled_state_percent": {"Np 5f": 71, "Br 4p": 25, "Pb 6s": 1, "Tl 6s": 1, "the rest": 1}, "shares_of_the_lowest_empty_state_percent": {"Np 5f": 92, "Pb 6p": 5, "Br 4p": 1, "the rest": 1}, "other_spins_edge_below_the_valence_band_top_eV": 0.75, "other_spins_edge_above_the_conduction_band_bottom_eV": 0.53, "top_and_bottom_have_opposite_spins": false}, "structure": {"cell": {"a": 7.762, "c": 13.777}, "sites": [["Tl", "2b", 0, 0, 0], ["Pb", "2c", "1/3", "2/3", 0.25], ["Np", "2d", "2/3", "1/3", 0.25], ["Br", "12i", 0.0111, 0.3673, 0.631]], "relaxed_in": "r²SCAN+U (U = 1 eV on Np)", "starting_structure": "a calculated one from the Alexandria database"}, "ground_state": {"method": "r²SCAN+U", "program": "dft", "energy_above_hull_meV_per_atom": 38, "magnetic_order": "ferromagnetic", "kind_of_order_is_decided_in_this_method": false}, "notes_on_the_results": {"notes": ["Part of Tl 6p lies far down, among the s bands, which pull its lower mark down to −14.6 eV, and can pull its centre too, which comes out at −4.64 eV, so neither is given as a value.", "Part of Pb 6p lies far down, among the s bands, which pull its lower mark down to −14.0 eV, and can pull its centre too, which comes out at −4.24 eV, so neither is given as a value.", "Part of Np 6d lies far down, among the s bands, which pull its lower mark down to −14.6 eV, and can pull its centre too, which comes out at −4.32 eV, so neither is given as a value.", "The remaining notes are on the crystal's structure and ground state.", "The magnetic order is undecided, since the lowest states are too close to rank with confidence. The spins lie 7.8 Å or more apart and hardly couple, so they would be paramagnetic at all but the lowest temperatures.", "The electrons with a U may settle in several states, and this is the lowest that a search found in this cell."]}, "run_times": {"this_property": ["r²SCAN+U single point with density of states (18 atoms, 48 k-points, 324-point k-mesh for the density of states, spin-polarised): 84 s on 16 vCPUs (Intel Xeon)."]}}